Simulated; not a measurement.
{"formula": "RbCrF6", "space_group": "R-3", "property": "effective masses", "method": {"name": "r²SCAN+U without spin–orbit coupling or phonons, as the bare bands' conductivity masses, averaged over each edge's carriers at 300 K", "program": "The DFT code and BoltzTraP2 26.3.1"}, "notes": ["A carrier's mass is the harmonic mean over directions.", "The distance to the next band is the least at one k-point, among the states within 0.1 eV of the edge.", "A density-of-states mass is that of one band with both spins which would hold as many carriers.", "The moments are held in their order, which a real crystal may have lost at 300 K. Another order, even of nearly the same energy, can halve or double a heavy mass.", "These masses can depend strongly on the U, and with the same U two codes differed by a quarter in one of our tests. Real carriers in such a crystal may hop as small polarons, which are left out.", "Coordinates of k are in the reciprocal axes of the conventional cell.", "The remaining notes are on the crystal's structure and ground state.", "In our tests on five chlorides and bromides, the gap in r²SCAN with a U was up to 1.5 eV too narrow. We have tested no fluoride, whose gap may be several eV too narrow.", "r²SCAN+U can choose the wrong magnetic order, or give one to a crystal that really has none."], "caution": "Some of these results are doubtful; see the notes after them.", "values": {"electron_mass_mₑ": 13, "electron_masses_by_direction_mₑ": {"in the ab plane": 12, "along c": 16}, "electron_density_of_states_mass_mₑ": 12, "effective_density_of_conduction_states_at_300_K_per_cm3": 1.1e+21, "conduction_bottom_at": "Γ", "distance_to_the_next_conduction_band_of_its_spin_eV": 0.0, "distance_to_the_conduction_bottom_of_the_other_spin_eV": 0.9, "hole_mass_mₑ": 15, "hole_masses_by_direction_mₑ": {"in the ab plane": 17, "along c": 12}, "hole_density_of_states_mass_mₑ": 12, "effective_density_of_valence_states_at_300_K_per_cm3": 1.1e+21, "valence_top_at": "near k = (0, 0, 0.31)", "distance_to_the_next_valence_band_of_its_spin_eV": 1.35, "distance_to_the_valence_top_of_the_other_spin_eV": 1.42}, "structure": {"cell": {"a": 7.46, "c": 7.44}, "sites": [["Rb", "3a", 0, 0, 0], ["Cr", "3b", 0, 0, 0.5], ["F", "18f", 0.0591, 0.2165, 0.6371]], "relaxed_in": "r²SCAN+U (U = 1 eV on Cr)", "starting_structure": "a calculated one from the Materials Project"}, "ground_state": {"method": "r²SCAN+U", "program": "dft", "energy_above_hull_meV_per_atom": 0, "magnetic_order": "ferromagnetic", "kind_of_order_is_decided_in_this_method": false}, "notes_on_the_results": {"notes": ["Two bands of one spin meet at the conduction bottom.", "The gap of these bands, 0.84 eV, is well under HSE06's, 2.83, but HSE06 can overstate the gaps of such compounds, so either may be the nearer.", "The remaining notes are on the crystal's structure and ground state.", "The magnetic order is undecided, since the lowest states are too close to rank with confidence."], "on_the_method": {"known_error": "We have no test on magnets or on bands as narrow as its electrons' and holes', whose masses depend strongly on the functional and the U, and whose real carriers often hop as small polarons."}}, "run_times": {"this_property": ["r²SCAN+U single point with band energies, 4 runs (8 atoms, 432 k-points, spin-polarised): from 10 s (bands at 96 k-points) to 17 s (bands at 320 k-points) on 16 vCPUs (AMD EPYC), summing to 55 s.", "BoltzTraP2, band interpolation and Boltzmann transport (8 atoms, 3 bands, 363 irreducible k-points): 4 s on 4 vCPUs (AMD EPYC).", "Together these used 15 vCPU-minutes."]}}